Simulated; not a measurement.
{"material": "Fm-3m TaN(100) on Pm-3m NbO(100)", "family": "joints between two conductors", "design": {"substrate": "NbO", "film": "TaN Fm-3m", "fit": 1}, "method": "One abrupt interface between two stoichiometric slabs in vacuum, at 0 K, with the film strained to the substrate. Indices are on the axes of each space group's standard setting. Each crystal was relaxed beforehand in r²SCAN+rVV10 in VASP. The learned potential PET-MAD ranked its faces and endings, and with D3 chose the arrangement, and but for magnetic metals and some other magnets set the film's thinning and inner displacements and each slab's far face, which DFT holds as they are. r²SCAN+rVV10 in our DFT code (PAW, 480 eV, dipole correction) relaxed up to 6 Å on each side of the interface, and the same atoms of each slab alone, for up to three pairs of endings. The values are those of the pair with the highest work of separation less the cost of its two cuts, which is the potential's less what the bare slabs gain in DFT.", "check_against_measurements": {"summary": "The works were compared with published values for 30 pairs. The 6 pairs of solid elements, whose values rest on estimated surface energies, were 0.27 J/m² off (root mean square), but the 24 of a metal on a carbide, nitride or boride, mostly measured as liquid drops and then raised by 28% (the median by which the solid metals' calculated surface energies exceed their liquids' measured surface tensions), were 1.3 J/m² too high on average, and their differences hardly beat predicting none (1.15 against 1.26 J/m²). The work functions of 41 faces, nearly all of elements, were 0.31 eV off, and 0.11 eV too low on average. Works between other compounds, and the distance, are unchecked. About a fifth of the library was added after this comparison: most of its magnets, ordered alloys and semimetals, every crystal of over 24 atoms, and those with Pr, Nd or a noble gas.", "properties": {"work of separation": {"bar": "missed, with an error in a change of 1.18 J/m², against a bar of 0.45 and 1.44 for predicting no change", "least_change_taken_as_resolved": "1.45 J/m²"}, "contact potential": {"bar": "missed, with an error in a change of 0.41 eV, against a bar of 0.30 and 0.82 for predicting no change", "least_change_taken_as_resolved": "0.45 eV"}}}, "warnings": ["Nothing tests how far the two crystals would react in time, or whether this interface could be grown. Other faces, endings or oxygen contents can give very different values."], "caution": "Some of these results are doubtful; see the notes after them.", "substrate": {"formula": "NbO", "space_group": "Pm-3m", "lattice_lengths_A": [4.208, 4.208, 4.208], "face": "(100)", "cells_in_the_ending": 1, "outer_planes_before_relaxing": "Nb₂O, NbO₂ at 2.1 Å", "on_the_relaxed_bare_face": "each element's outermost atom lies at a depth of 0.0 Å for O and 0.4 Å for Nb", "bare_work_function_eV": 3.37}, "film": {"formula": "TaN", "space_group": "Fm-3m", "lattice_lengths_A": [4.389, 4.389, 4.389], "face": "(100)", "cells_in_the_ending": 1, "outer_planes_before_relaxing": "TaN, TaN at 2.2 Å", "on_the_relaxed_bare_face": "each element's outermost atom lies at a depth of 0.0 Å for N and 0.5 Å for Ta", "note": "The lattice lengths are the unstrained crystal's, and the bare levels the strained film's.", "bare_work_function_eV": 3.99}, "fit": "2 cells of TaN(100) on 1 of NbO(100), with [010] along [010], in 17.7 Å² and 42 atoms; the film is strained by −4.1% and −4.1% in the plane and +2.3% along its normal", "values": {"work_of_separation_J_per_m2": 4.12, "shortest_distance_across_A": 2.28, "contact_potential_eV": 0.62}, "standard_errors": {}, "definitions": {"work_of_separation_J_per_m2": "The energy to part the interface into two relaxed slabs, with the film still strained.", "shortest_distance_across_A": "The shortest distance between an atom of the substrate and one of the film.", "contact_potential_eV": "The film's work function less the substrate's, on the bare faces that join."}, "search": ["the learned potential PET-MAD, with D3's dispersion, relaxed 32 placings of 2 pairs of endings, and has a work of separation of 4.07 J/m² for this one", "NbO ends, before relaxing and in one cell of its face, in Nb₂O, NbO₂ at 2.1 Å", "TaN ends, before relaxing and in one cell of its face, in TaN, TaN at 2.2 Å"], "other_endings": [], "bonding": "shortest distance across 2.28 Å (N–Nb, the film's atom first); contacts within 1.17 times their covalent radii and 0.7 Å of both atoms' shortest: N–Nb 22.6 per nm² at 2.28–2.29 Å, Ta–Nb 22.6 per nm² at 2.96–2.97 Å", "structure": {"cell_A": [[4.208, 0.0, 0.0], [0.0, 4.208, 0.0], [0.0, 0.0, 40.32]], "symbols": "Nb O O Nb Nb O Nb O O Nb Nb O Nb O O Nb Nb O Ta N Ta N Ta N Ta N Ta N Ta N Ta N Ta N Ta N Ta N Ta N Ta N", "substrate_atoms": 18, "positions_from_the_learned_potential_A": [[2.1, 2.12, 7.42], [2.1, 0.01, 7.29], [4.2, 2.11, 7.29], [4.2, 2.11, 9.31], [2.1, 4.2, 9.31], [4.2, 0.01, 9.48], [2.1, 2.11, 11.58], [2.09, 0.01, 11.51], [4.2, 2.11, 11.51], [0.01, 2.11, 13.62], [2.1, 4.2, 13.62], [4.21, 0.01, 13.59], [2.11, 2.11, 15.65], [2.1, 0.0, 15.72], [0.0, 2.11, 15.72], [0.01, 2.11, 17.88], [2.11, 0.0, 17.88], [0.0, 0.01, 17.4], [3.2, 2.74, 32.66], [3.21, 0.64, 33.03], [3.21, 0.64, 30.63], [3.21, 2.74, 30.48], [3.21, 2.75, 27.69], [3.21, 0.64, 28.48], [3.22, 0.65, 25.55], [3.22, 2.76, 25.38], [3.22, 2.75, 22.82], [3.22, 0.65, 23.41], [3.16, 1.05, 20.43], [3.15, 3.13, 19.55], [1.1, 0.64, 32.66], [1.1, 2.74, 33.03], [1.1, 2.74, 30.63], [1.1, 0.64, 30.48], [1.11, 0.64, 27.69], [1.1, 2.75, 28.48], [1.11, 2.75, 25.55], [1.11, 0.65, 25.38], [1.11, 0.65, 22.81], [1.11, 2.75, 23.41], [1.07, 3.14, 20.43], [1.07, 1.05, 19.56]], "relaxed_positions_A": [[2.1, 2.12, 7.42], [2.1, 0.01, 7.29], [4.2, 2.11, 7.29], [4.2, 2.11, 9.31], [2.1, 4.2, 9.31], [4.2, 0.01, 9.48], [2.1, 2.11, 11.58], [2.09, 0.01, 11.51], [4.2, 2.11, 11.51], [-0.01, 2.11, 13.61], [2.1, 4.22, 13.61], [4.2, 0.01, 13.64], [2.1, 2.12, 15.7], [2.1, 0.01, 15.69], [-0.01, 2.12, 15.69], [-0.01, 2.12, 17.83], [2.09, 0.02, 17.83], [-0.01, 0.02, 17.35], [3.12, 3.22, 32.7], [3.12, 1.11, 33.07], [3.13, 1.11, 30.67], [3.13, 3.22, 30.52], [3.13, 3.22, 27.73], [3.13, 1.12, 28.52], [3.14, 1.1, 25.48], [3.14, 3.2, 25.05], [3.14, 3.2, 22.72], [3.14, 1.1, 23.27], [3.14, 1.08, 20.39], [3.14, 3.18, 19.57], [1.02, 1.11, 32.7], [1.02, 3.22, 33.07], [1.02, 3.22, 30.67], [1.02, 1.11, 30.52], [1.02, 1.12, 27.73], [1.02, 3.22, 28.52], [1.04, 3.21, 25.48], [1.04, 1.1, 25.05], [1.04, 1.09, 22.72], [1.04, 3.2, 23.27], [1.04, 3.18, 20.39], [1.04, 1.08, 19.57]], "largest_force_eV_per_A": 0.065}, "notes_on_the_results": {"warnings": ["The joined cell has rearranged, moving an atom of N in TaN by 1.4 Å, and another search could end elsewhere.", "In the joined cell, through much of the slab of TaN, some distances between neighbours have changed by about 0.6 Å beyond any strain, so it may no longer have the structure that is named."]}, "run_times": ["structure search with the learned potential PET-MAD and D3 (42 atoms): 114 s on 16 vCPUs (Intel Xeon).", "r²SCAN+rVV10 relaxation of a slab in our DFT code, 3 runs (18 to 42 atoms): 67 to 233 s each on 16 vCPUs (AMD EPYC, Intel Xeon).", "r²SCAN+rVV10 single point of a slab in our DFT code, 3 runs (18 to 42 atoms): 16 to 42 s each on 16 vCPUs (AMD EPYC, Intel Xeon)."]}